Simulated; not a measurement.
{"fragment": "Ta(CH3CH(CH2)CH3)F4", "formula": "TaC4H9F4", "abbreviations": {"CH3CH(CH2)CH3": "isobutyl, C4H9"}, "face": "Al₃Ta(110)", "about": "Part of a network of reactions for the thermal atomic layer deposition of Al3Ta on itself. The slab was cut from the crystal at rev-vdW-DF2's lattice (a = 3.846, c = 8.550 Å), and is 8.1 Å thick, with its lowest 57% of atoms held and Al outermost. In rev-vdW-DF2 it had the lowest surface energy of 23 endings of 9 low-index faces that aren't polar, each in its smallest cell, at chemical potentials midway between those of the film's equilibria with its two neighbouring solids. In rev-vdW-DF2's tests of this slab with Cl, CO and an adatom, a finer k-mesh than the energies' moved an energy of adsorption by up to 0.01 eV (0.7%), a wider cell (where the site was the same) by 0.01 eV (0.6%), and more held layers by 0.04 eV (2.3%), where the percentages are of those energies' mean size.", "method": "Plane-wave PAW DFT. rev-vdW-DF2 made the structures and vibrations, from starts that learned potentials proposed, and r²SCAN+rVV10, optB88-vdW and RPBE are single points on those structures. optB88-vdW is close kin to rev-vdW-DF2, so their agreement shows little, and RPBE has no dispersion, so it binds large fragments too weakly. A star marks what is adsorbed. Each fragment is alone in its cell on a clean face, where a film that grows is crowded and rough. Energies are electronic, with no zero-point energy unless they say so. The slab is Al66Ta18, with its lowest 48 atoms held, in a cell of 1.40 nm² by 27.5 Å, with a dipole correction. Its k-mesh is 2×2 shifted for structures and 3×3 for energies, which are extrapolated from a Gaussian smearing of 0.2 eV. Each energy had a search for lower electronic states. rev-vdW-DF2's also tested for a magnet, and the other methods have spin only where it found one. Free molecules and solids were relaxed in rev-vdW-DF2 too, in cells and meshes of their own, and each method has one cutoff for them and the slab. Atoms count as bonded within 1.22 times the sum of their covalent radii plus 0.1 Å, and hollows of different stacking aren't told apart. Wavenumbers are with the slab held still, so by the reduced mass the stretch of a bond to one of its atoms is too low, by up to about half where that atom is much the lighter.", "search": "The learned potential PET-MAD relaxed 112 starts, which were made by docking it at random sites. It then tried 96 changes to the lowest. Another learned potential relaxed 144 more starts. DFT relaxed 5 of the proposed structures.", "known_errors": ["Against 9 binding energies of H, O and small molecules on Ru, Rh and Ir, derived from measurements, the mean absolute error was 0.33 eV (29% of the mean size) in rev-vdW-DF2, 0.49 (43%) in r²SCAN+rVV10, 0.33 (29%) in optB88-vdW and 0.29 (25%) in RPBE. In rev-vdW-DF2, all of them were too strong. RPBE's error is mostly that of NH₃ and two alkanes, which it binds too weakly or not at all. In rev-vdW-DF2, 7 differences between them of over 0.2 eV (0.61 on average) were 25% off, and 100% had the right sign. So rev-vdW-DF2 missed our pass mark (0.2 eV and 25%, with differences under 50% off and 85% right in sign). Trends between faces are barely tested. No measured case had a halogen, a precursor or a large ligand, or was on Mo or a compound.", "In all 26 whole reactions that were checked against tabulated enthalpies (of metal halides, carbonyls and RuO₄), all four methods put the way from the gaseous precursor to the film too far uphill, by a mean 1.6 to 1.9 eV a molecule (47% to 57% of the mean size). Their spread doesn't show this error, and how it's shared among the steps is unknown.", "A random 75 early fragments were searched again, about three times as hard and from another seed. In rev-vdW-DF2 that found a state over 0.1 eV lower (3% of a mean formation energy) in 6 of them, by at most 0.8 eV. The larger ones among them had had about 50 to 65 starts on PET-MAD, where later ones have 112."], "first_starts_that_became_something_else_on_PET-MAD": {"Ta(CH3CH(CH2)CH3)F3* + F*": 8}, "formation_energy_eV": {"reaction": "Ta(solid) + 4 CH4(g) + 4 HF(g) → Ta(CH3CH(CH2)CH3)F4* + 5.5 H2(g)", "rev-vdW-DF2": -3.72, "r²SCAN+rVV10": -4.08, "optB88-vdW": -4.24, "RPBE": -1.46, "range": "2.78 eV, 82% of their mean size (0.52 eV without RPBE)", "signs": "agree"}, "in_rev-vdW-DF2": {"bonded": "Ta to 4 Al and 1 Ta; F to 1 Al (×4)", "bonds_to_the_slab_Å": {"Ta1–Ta(s)": [2.72], "Ta1–Al(s)": [2.95, 2.95, 3.04, 3.04], "F15–Al(s)": [1.82], "F16–Al(s)": [1.92], "F17–Al(s)": [1.81], "F18–Al(s)": [1.92]}, "own_bonds_Å": {"Ta1–C2": 2.21, "C2–C5": 1.54, "C5–C7": 1.53, "C5–C11": 1.53, "Ta1–F15": 2.18, "Ta1–F16": 2.09, "Ta1–F17": 2.18, "Ta1–F18": 2.09}, "bader_charge_e": -2.18, "bader_charges_e": {"Ta1": 1.56, "C2": -0.34, "C5": 0.04, "C7": 0.03, "C11": 0.03, "F15": -0.86, "F16": -0.83, "F17": -0.86, "F18": -0.83}, "work_function_eV": {"clean": 4.01, "with_it": 3.92}, "d_band_centre_of_the_bonded_atoms_when_clean_eV": 0.47, "largest_move_of_a_slab_atom_Å": 0.15, "poses_and_their_eV_above_it_on_the_structures_mesh": [["Ta to 4 Al and 1 Ta; F to 1 Al (×4)", 0.0], ["Ta to 4 Al and 1 Ta; F to 1 Al (×4)", 0.02], ["Ta to 4 Al and 1 Ta; C to 1 Al; F to 1 Al (×3)", 0.28]], "structure_Å": "Ta1 0.00 0.00 1.52; C2 1.95 0.00 2.58; H3 2.58 0.88 2.40; H4 2.56 -0.90 2.43; C5 1.32 0.03 3.99; H6 0.19 0.07 3.90; C7 1.62 -1.25 4.78; H8 1.11 -1.24 5.76; H9 1.30 -2.14 4.23; H10 2.70 -1.33 4.96; C11 1.70 1.29 4.77; H12 1.44 2.20 4.20; H13 1.19 1.33 5.74; H14 2.79 1.30 4.94; F15 0.69 -2.06 1.76; F16 -1.58 1.33 1.85; F17 0.70 2.05 1.77; F18 -1.58 -1.32 1.86; Ta(s) -0.19 0.00 -1.20; Al(s) 1.20 -2.24 0.03; Al(s) -1.69 2.09 0.10; Al(s) -1.69 -2.09 0.10; Al(s) 1.20 2.25 0.03"}, "run_times": ["a search for a fragment's poses with the learned potential PET-MAD (102 atoms): 1,786 s on 16 vCPUs (Intel Xeon).", "relaxations with a learned potential, and not DFT (102 atoms): 37 s on one shared H100.", "rev-vdW-DF2 relaxation of a slab, 6 runs (84 to 102 atoms): 35 to 1,134 s each on 16 vCPUs (AMD EPYC, Intel Xeon).", "rev-vdW-DF2 single point on a slab, with a search for lower electronic states, 3 runs (84 to 102 atoms): 17 to 252 s each on 16 vCPUs (AMD EPYC).", "r²SCAN+rVV10 single point on a slab, with a search for lower electronic states, 2 runs (84 to 102 atoms): 101 to 334 s each on 16 vCPUs (AMD EPYC, Intel Xeon).", "optB88-vdW single point on a slab, with a search for lower electronic states, 2 runs (84 to 102 atoms): 38 to 83 s each on 16 vCPUs (AMD EPYC, Intel Xeon).", "RPBE single point on a slab, with a search for lower electronic states, 2 runs (84 to 102 atoms): 43 to 45 s each on 16 vCPUs (AMD EPYC).", "rev-vdW-DF2 force constants of an adsorbate by finite differences in the DFT code, 3 runs (102 atoms): 718 to 1,179 s each on 16 vCPUs (AMD EPYC, Intel Xeon)."]}